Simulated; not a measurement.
{"step": "CCHCHCC* → CHCC* + CHC*", "face": "NiAl(110)", "about": "Part of a network of reactions for the thermal atomic layer deposition of NiAl on itself. The slab was cut from the crystal at rev-vdW-DF2's lattice (a = 2.881 Å), and is 6.2 Å thick, with its lowest 50% of atoms held and Al and Ni outermost. In rev-vdW-DF2 it had the lowest surface energy of 8 endings of 5 low-index faces that aren't polar, each in its smallest cell, at chemical potentials midway between those of the film's equilibria with its two neighbouring solids. In rev-vdW-DF2's tests of this slab with Cl, CO and an adatom, a finer k-mesh than the energies' moved an energy of adsorption by up to 0.02 eV (1.2%), a wider cell (where the site was the same) by 0.01 eV (1.1%), and more held layers by 0.04 eV (2.9%), where the percentages are of those energies' mean size.", "method": "Plane-wave PAW DFT in our DFT code. rev-vdW-DF2 made the structures and vibrations, from starts that learned potentials proposed, and r²SCAN+rVV10, optB88-vdW and RPBE are single points on those structures. optB88-vdW is close kin to rev-vdW-DF2, so their agreement shows little, and RPBE has no dispersion, so it binds large fragments too weakly. A star marks what is adsorbed. Each fragment is alone in its cell on a clean face, where a film that grows is crowded and rough. Energies are electronic, with no zero-point energy unless they say so. The slab is Al32Ni32, with its lowest 32 atoms held, in a cell of 0.94 nm² by 22.5 Å, with a dipole correction. Its k-mesh is 2×2 shifted for structures and 3×3 for energies, which are extrapolated from a Gaussian smearing of 0.2 eV. Each energy had a search for lower electronic states. rev-vdW-DF2's also tested for a magnet, and the other methods have spin only where it found one. Wavenumbers are with the slab held still, so by the reduced mass the stretch of a bond to one of its atoms is too low, by up to about half where that atom is much the lighter. Reactants and products are each at their lowest found, and apart, from runs that aren't among those timed here. Atoms count as bonded within 1.22 times the sum of their covalent radii plus 0.1 Å, and hollows of different stacking aren't told apart.", "search": "The learned potential PET-MAD began 18 scans and 40 guesses with the bonds half made, and refined the lowest, which it also tried at 24 other places. Another learned potential climbed from 32 copies of the lowest tops. DFT tried 2 of the lowest paths, and a lower one may exist. Moves between sites and conformers are taken to be faster than the step. One calculator jumped between all these structures, which is the likely cause of any warning on its trajectory's energy.", "known_errors": ["Against 15 barriers of small molecules on Ru, Rh, Ir and NiAl, derived from measurements (three are those of functionals that match molecular beams, one of them RPBE), the mean absolute error was 0.41 eV (46% of the mean size) in rev-vdW-DF2, 0.50 (55%) in r²SCAN+rVV10, 0.35 (39%) in optB88-vdW and 0.16 (18%) in RPBE. On average rev-vdW-DF2 put the 7 from the gas 0.56 eV (77%) too low, the 5 splittings on the surface 0.29 eV (31%) too low and the 3 recombinations 0.28 eV (22%) too high. In rev-vdW-DF2, 29 differences between them of over 0.2 eV (0.87 on average) were 58% off, and 86% had the right sign. So rev-vdW-DF2 missed our pass mark (0.2 eV and 25%, with differences under 50% off and 85% right in sign). RPBE met it. Trends between faces are barely tested. No measured case had a halogen, a precursor or a large ligand, or was on Mo or a silicide.", "A random 162 steps were searched again on PET-MAD alone, about three times as hard and from another seed. In rev-vdW-DF2 its top was over 0.1 eV lower (about 14% of a typical barrier) in 24, and that much higher in 11. Only 10 of the lower ones were converged saddles that lead to the products, and those were at most 0.5 eV lower.", "As a test of the program alone, VASP made r²SCAN+rVV10 single points on the same structures for 1099 steps of smaller fragments without spin. Its barriers differed from our DFT code's by a mean 0.004 eV (0.6% of their mean size), and by at most 0.03."], "outcome": "The top is a saddle that was converged on DFT's forces, with a negative curvature along its mode. DFT relaxations from its two sides gave the structures before and after it. Those could stop at 0.05 eV/Å, so either may be a shelf and no true minimum.", "top_above_the_reactants_eV": {"rev-vdW-DF2": 1.55, "r²SCAN+rVV10": 1.4, "optB88-vdW": 1.64, "RPBE": 1.76, "range": "0.36 eV, 23% of their mean size (0.24 eV without RPBE)"}, "reaction_energy_eV": {"rev-vdW-DF2": 0.85, "r²SCAN+rVV10": 0.62, "optB88-vdW": 0.88, "RPBE": 1.15, "range": "0.53 eV, 61% of their mean size (0.26 eV without RPBE)", "signs": "agree"}, "rates": {"about": "By transition-state theory, at kT/h over the highest in free energy of the top and the two sides, with no tunnelling, diffusion or count of equivalent paths. Where two fragments meet, a constant is per site, and is to be multiplied by both coverages. The adsorbate's atoms vibrate harmonically on a rigid slab, with imaginary modes and those under 50 cm⁻¹ raised to that, which understates the entropy of what is loosely bound.", "°C": [200, 300, 400], "forward": {"rev-vdW-DF2_zero_point_change_to_the_top_eV": -0.12, "rev-vdW-DF2_prefactor_over_the_top_at_300_°C_per_s": "5.4e+12", "log10_rate_constant_per_s": {"rev-vdW-DF2": [-2.6, 0.1, 2.1], "r²SCAN+rVV10": [-1.1, 1.4, 3.2], "optB88-vdW": [-3.6, -0.7, 1.4], "RPBE": [-4.8, -1.7, 0.5], "range": [3.7, 3.1, 2.7], "range_without_RPBE": [2.5, 2.1, 1.8]}}, "backward": {"rev-vdW-DF2_zero_point_change_to_the_top_eV": -0.02, "rev-vdW-DF2_prefactor_over_the_top_at_300_°C_per_s": "5.9e+12", "log10_rate_constant_per_s": {"rev-vdW-DF2": [5.5, 6.8, 7.7], "r²SCAN+rVV10": [4.6, 6.1, 7.1], "optB88-vdW": [4.8, 6.2, 7.2], "RPBE": [6.4, 7.6, 8.4], "range": [1.8, 1.5, 1.3], "range_without_RPBE": [0.9, 0.7, 0.6]}}}, "in_rev-vdW-DF2": {"apart": {"CCHCHCC*": "C to 1 Al and 2 Ni; C to 1 Al; C to 2 Al and 2 Ni", "CHC*": "C to 1 Al and 2 Ni (×2)", "CHCC*": "C to 2 Al and 2 Ni; C to 1 Al and 1 Ni (×2)"}, "along_the_path": {"before": {"eV_against_the_top_on_the_structures_mesh": -1.01, "parting_C3–C5_Å": 1.53, "bonded": "C to 1 Al and 2 Ni; C to 1 Al and 1 Ni; C to 1 Al; C to 1 Ni; C to 2 Al and 2 Ni"}, "top": {"eV_against_the_top_on_the_structures_mesh": 0.0, "parting_C3–C5_Å": 2.14, "bonded": "C to 2 Al and 2 Ni (×2); C to 1 Al and 1 Ni (×3)"}, "after": {"eV_against_the_top_on_the_structures_mesh": -0.58, "parting_C3–C5_Å": 3.94, "bonded": "C to 2 Al and 2 Ni (×2); C to 1 Al and 1 Ni (×3)"}}, "at_the_top": {"bonds_to_the_slab_Å": {"C1–Ni(s)": [1.87, 2.21], "C1–Al(s)": [2.17, 2.42], "C2–Ni(s)": [2.01], "C2–Al(s)": [2.34], "C3–Al(s)": [2.07], "C3–Ni(s)": [2.2], "C5–Ni(s)": [2.01], "C5–Al(s)": [2.32], "C7–Ni(s)": [1.91, 2.08], "C7–Al(s)": [2.08, 2.27]}, "own_bonds_Å": {"C1–C2": 1.3, "C2–C3": 1.39, "C3–H4": 1.1, "C5–H6": 1.09, "C5–C7": 1.35}, "bader_charge_e": -2.8, "bader_charges_e": {"C1": -0.71, "C2": -0.5, "C3": -0.48, "H4": 0.08, "C5": -0.32, "H6": 0.11, "C7": -0.98}, "work_function_eV": {"clean": 4.89, "with_it": 4.37}, "d_band_centre_of_the_bonded_atoms_when_clean_eV": -1.53, "largest_move_of_a_slab_atom_Å": 0.4, "wavenumbers_cm-1": "310i 207 222 261 293 331 377 386 418 442 469 503 678 772 907 1022 1063 1344 1693 3030 3117", "structure_Å": "C1 0.00 0.00 1.04; C2 1.07 0.51 1.58; C3 2.23 1.27 1.68; H4 2.40 1.91 2.56; C5 3.88 -0.10 1.61; H6 3.62 -0.54 2.57; C7 5.02 0.25 0.98; Al(s) 1.50 -1.07 -0.10; Al(s) -1.66 1.43 0.00; Ni(s) -1.09 -1.05 -0.06; Ni(s) 0.89 1.74 0.00; Al(s) 3.39 1.47 -0.02; Ni(s) 3.90 -1.11 -0.13; Al(s) 6.48 -0.93 0.07; Ni(s) 5.88 1.62 -0.04"}}, "run_times": ["a search for a fragment's poses with the learned potential PET-MAD (71 atoms): 198 s on 16 vCPUs (AMD EPYC).", "a search for a step's saddles with the learned potential PET-MAD (71 atoms): 928 s on 16 vCPUs (AMD EPYC).", "rev-vdW-DF2 search for a saddle and its ends in our DFT code, with the learned potential PET-MAD choosing the steps (71 atoms): 348 s on 16 vCPUs (AMD EPYC).", "rev-vdW-DF2 relaxation of a slab in our DFT code (64 atoms): 23 s on 16 vCPUs (AMD EPYC).", "rev-vdW-DF2 single point on a slab in our DFT code, with a search for lower electronic states, 3 runs (64 to 71 atoms): 11 to 148 s each on 16 vCPUs (AMD EPYC).", "r²SCAN+rVV10 single point on a slab in our DFT code, with a search for lower electronic states, 2 runs (64 to 71 atoms): 71 to 111 s each on 16 vCPUs (AMD EPYC).", "optB88-vdW single point on a slab in our DFT code, with a search for lower electronic states, 2 runs (64 to 71 atoms): 18 to 34 s each on 16 vCPUs (AMD EPYC).", "RPBE single point on a slab in our DFT code, with a search for lower electronic states, 2 runs (64 to 71 atoms): 17 to 21 s each on 16 vCPUs (AMD EPYC).", "searches for saddles and their ends with a learned potential, and not DFT (71 atoms): 26 s on one shared H100.", "rev-vdW-DF2 force constants of an adsorbate by finite differences in our DFT code, 2 runs (71 atoms): 133 to 194 s each on 16 vCPUs (AMD EPYC)."]}